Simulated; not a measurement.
{"formula": "CuNiPtO4", "space_group": "Imma", "property": "relaxed structure and formation energy", "method": {"name": "r²SCAN+U (U = 3 eV on Cu and 2.4 eV on Ni)", "program": "our DFT code", "known_error": "On oxides, oxysalts and halides of mono- and divalent Cu in our tests, each left out of the fit of its elements' energies, it missed measured formation enthalpies by 0.02 eV per atom on average. Its competing phases and elements may have used any of our builds. Put on one zero, their energies agreed within 0.13 meV per atom in nine of ten, but about one magnetic run in fifty ended in another state."}, "notes": ["A learned potential took the relaxation's first steps, and DFT finished it. No distortion of lower symmetry was looked for, except any that an order of spins or orbitals brings, so the crystal may be unstable against one.", "The values with spin–orbit coupling rest on a further run, with no atom moved and the spins started along c. All the others leave it out. In our tests on six compounds, our DFT code and VASP differed by 0.01 eV per atom on average in the coupling's effect on the formation energy.", "The hull is built from a list of measured and predicted phases of these elements, in the same method. Most of those were relaxed by a learned potential and then loosely by DFT, which in a few left the potential's cell as it was.", "The energies of the metals with a U, and of O₂, F₂ and Cl₂, each have a shift that is fitted to measured formation enthalpies.", "A label such as O1 counts that element's sites, in the structure's order.", "The formation energy is relative to Cu's fitted energy, Ni's fitted energy, fcc Pt and O₂'s fitted energy.", "Our list of phases has no other structure of this formula, so none was compared.", "Its gap is called direct or indirect in the zone of the magnetic cell, which is twice as large as the crystal's primitive cell and folds its bands.", "In our tests on ten oxides and oxychlorides of divalent Cu, the gap in r²SCAN with a U missed measured ones by 0.4 eV on average, and was from 1.0 too narrow to 0.4 too wide.", "r²SCAN+U can choose the wrong magnetic order, or give one to a crystal that really has none.", "Where Cu is beyond divalent, the gap and the moments can be false: r²SCAN with a U gave both to LaCuO₃, whose films are paramagnetic metals (Wang et al., arXiv:2504.07369, 2025)."], "caution": "Some of these results are doubtful; see the notes after them.", "structure": {"cell": {"a": 5.859, "b": 5.987, "c": 8.759}, "sites": [["Cu", "4e", 0, 0.25, 0.6479], ["Ni", "4c", 0.25, 0.25, 0.25], ["Pt", "4a", 0, 0, 0], ["O", "8h", 0, 0.0129, 0.2294], ["O", "8i", 0.2318, 0.25, 0.013]], "relaxed_in": "r²SCAN+U (U = 3 eV on Cu and 2.4 eV on Ni)", "before_relaxation": {"source": "a calculated one from the Alexandria database", "space_group": "Imma", "cell": {"a": 5.886, "b": 6.147, "c": 8.692}, "sites": [["Cu", "4e", 0, 0.25, 0.6471], ["Ni", "4c", 0.25, 0.25, 0.25], ["Pt", "4a", 0, 0, 0], ["O", "8h", 0, 0.023, 0.2333], ["O", "8i", 0.2309, 0.25, 0.0056]]}}, "values": {"formation_energy_eV_per_atom": -0.872, "energy_above_hull_meV_per_atom": 24, "band_gap_eV": 0.07, "gap_is_direct": false, "least_direct_gap_eV": 0.08, "density_g_per_cm3": 8.24, "volume_Å3_per_atom": 10.97, "magnetic_order": "antiferromagnetic", "kind_of_order_is_decided_in_this_method": false, "net_moment_μB_per_formula_unit": 0.0, "formation_energy_with_spin_orbit_eV_per_atom": -0.885, "band_gap_with_spin_orbit_eV": 0.08, "dimensions_of_bonding": 3, "is_polar": false, "nearest_neighbours_Å": {"Cu–O": 1.91, "Pt–O": 2.01, "Ni–O": 2.05}, "neighbours": {"Cu": "4 O (2 at 1.91 and 2 at 2.11 Å) [CuO₄ tetrahedron, uneven bonds, angles 96 to 112°]", "Ni": "6 O (4 at 2.05 and 2 at 2.08 Å) [NiO₆ octahedron, angles 83 to 97°]", "Pt": "6 O (2 at 2.01 and 4 at 2.02 Å) [PtO₆ octahedron, angles 84 to 96°]", "O1": "1 Cu at 1.91 Å, 1 Pt at 2.01 Å and 2 Ni at 2.05 Å", "O2": "2 Pt at 2.02 Å, 1 Ni at 2.08 Å and 1 Cu at 2.11 Å"}, "shortest_distances_of_other_pairs_Å": {"Ni–Ni": 2.93, "Pt–Pt": 2.99, "Ni–Pt": 3.03, "Cu–Pt": 3.43, "Cu–Cu": 3.43, "Cu–Ni": 3.45}, "lowest_mixture_of_other_formulas": [{"formula": "CuPtO3", "space_group": "Cmmm", "share_of_atoms": 0.714, "formation_energy_eV_per_atom": -0.761, "structure_is_from": "Alexandria"}, {"formula": "NiO", "space_group": "Fm-3m", "share_of_atoms": 0.286, "formation_energy_eV_per_atom": -1.234, "structure_is_from": "the Materials Project"}], "energy_above_that_mixture_meV_per_atom": 24}, "notes_on_the_results": {"notes": ["Through its 4 O, Cu shares corners with 6 Ni and 6 Pt. Through its 6 O, Ni shares edges with 2 Ni and 4 Pt, and corners with 6 Cu. Through its 6 O, Pt shares edges with 4 Ni and 2 Pt, and corners with 6 Cu.", "The magnetic order is undecided, since the lowest states are too close to rank with confidence.", "Occupations of the d shells' natural orbitals, out of 1 for each spin, with U = 3 eV on Cu and 2.4 eV on Ni: Cu, majority 1.00 × 2, 0.99 × 3 and minority 1.00, 0.99 × 3, 0.40; Ni, majority 1.00 × 3, 0.98, 0.97 and minority 1.00 × 3, 0.17, 0.15.", "The electrons with a U may settle in several states, and this is the lowest that a search found in this cell.", "Spin–orbit coupling changes the gap by at most a third, and on average narrows the direct gaps by under a third of the least one, so the bands are taken not to be inverted by it. Its band edges weren't searched for again with spin–orbit coupling, so its gap with that may be too wide."]}, "run_times": {"relaxation_and_ground_state": ["The learned potential PET-OMat, first guess at the structure, which DFT may not use (14 atoms): 6 s on 4 vCPUs (AMD EPYC).", "Our DFT code, r²SCAN+U single point, 10 runs: from 11 s (14 atoms, 200 k-points, light settings) to 39 s (14 atoms, 6×6×6 k-mesh, spin-polarised, light settings) on 4 vCPUs (AMD EPYC), summing to 4.3 min.", "Our DFT code, r²SCAN+U single point, 11 runs (spin-polarised): from 13 s (14 atoms, 200 k-points, light settings) to 75 s (28 atoms, 288 k-points) on 16 vCPUs (AMD EPYC), summing to 6.9 min.", "Our DFT code, r²SCAN+U search for the lowest filling of the orbitals, 2 runs (spin-polarised, light settings): 39 s (28 atoms, 8 k-points) and 7.2 min (14 atoms, 16 k-points) on 4 vCPUs (AMD EPYC).", "Our DFT code, r²SCAN+U relaxation, 6 runs: from 17 s (14 atoms, 245 k-points, 8 steps) to 54 s (28 atoms, 72 k-points, spin-polarised, 6 steps) on 16 vCPUs (AMD EPYC), summing to 3.5 min.", "Our DFT code, r²SCAN+U single point with band energies, 3 runs (28 atoms, spin-polarised): from 25 s (96 k-points, bands at 13 k-points) to 96 s (288 k-points, bands at 143 k-points) on 16 vCPUs (AMD EPYC), summing to 2.8 min.", "Our DFT code, r²SCAN+U+SOC single point with band energies (28 atoms, 96 k-points, bands at 13 k-points): 81 s on 16 vCPUs (AMD EPYC).", "Together these used 4.7 vCPU-hours."]}}